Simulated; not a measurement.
{"formula": "Mg2SiO4", "space_group": "I-42d", "property": "spin–orbit splittings at the band edges", "method": {"name": "r²SCAN with spin–orbit coupling", "program": "dft", "known_error": "In our tests on 11 semiconductors with no atom heavier than tellurium, r²SCAN's split-off energies were typically 5% under the measured ones (in Carrier and Wei, arXiv:cond-mat/0403409), while its gaps are usually too narrow, and its spin splittings have had only one test against measurement (Sakano et al., arXiv:1205.3005)."}, "notes": ["The bands, and so the gap, were made self-consistent with spin–orbit coupling, with no atom moved.", "Coordinates of k are in the reciprocal axes of the conventional cell.", "The remaining notes are on the crystal's structure and ground state.", "The gap in r²SCAN is typically 20 to 30% too narrow, by our tests."], "structure": {"cell": {"a": 6.933, "c": 6.442}, "sites": [["Mg", "8d", 0.3146, 0.25, 0.125], ["Si", "4a", 0, 0, 0], ["O", "16e", 0.016, 0.1992, 0.8652]], "relaxed_in": "r²SCAN", "starting_structure": "a calculated one from the Alexandria database"}, "values": {"r²SCAN_gap_without_the_coupling_eV": 5.35, "r²SCAN_gap_with_the_coupling_eV": 5.35, "valence_top_at": "near k = (0.29, 0, 0.04)", "conduction_bottom_at": "Γ", "valence_spin_splitting_meV": 3, "conduction_spin_splitting_meV": 0, "conduction_spin_splitting_coefficient_α_eV_Å": "under 0.05"}, "measured": ["Measured on Mg2SiO4 (forsterite, Pnma): band gap 8.4 eV (single crystal).", "Measured on Mg2SiO4 (forsterite, olivine, Pnma): band gap 8.8 eV (approximate)."], "ground_state": {"method": "r²SCAN", "program": "dft", "energy_above_hull_meV_per_atom": 59, "magnetic_order": "none"}, "notes_on_the_results": {"notes": ["Without the coupling, neither edge is a threefold level that lies clear of the other bands, so no split-off energy is given.", "Spins at the valence edge: the band's two branches lie 2.8 meV apart. The edge is a valley away from the k-points at which time reversal makes them meet, so it has no linear coefficient.", "Spins at the conduction edge: the band's two branches lie within 1 meV of each other. Near Γ they have no splitting that is linear in k, or one with a coefficient under 0.05 eV Å.", "The remaining notes are on the crystal's structure and ground state.", "The crystal lies 59 meV per atom above another structure of this formula, a measured one (COD 9014297) in space group Pnma."]}, "run_times": {"this_property": ["r²SCAN+SOC single point with band energies (14 atoms, 4×4×4 k-mesh, with a search for the band edges over many further k-points): 16 s on 16 vCPUs (AMD EPYC)."]}}